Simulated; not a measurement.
{"formula": "RbNbWO6", "space_group": "Imma", "property": "refractive index and optical absorption", "method": {"name": "r²SCAN by independent particles, moved to HSE06's gap, without excitons, local fields, phonons or spin–orbit coupling", "program": "dft", "known_error": "In our tests on 54 crystals with direct gaps over 1.2 eV, it missed the refractive index measured below the gap by 3% on average, while Abbe numbers were about a quarter too high, and absorption near the edge was often only half the measured."}, "notes": ["If p, d or f levels of W form a band edge, spin–orbit coupling mixes them, which can brighten a weak or forbidden transition, though not one that parity forbids, and can shrink the spread between polarisations.", "The onsets share the error of HSE06's gap. In our tests on 35 oxides of early transition metals to which it gave over 4 eV, HSE06's gap was always wider than the measured one, mostly an edge of absorption, by 1.0 eV on average.", "Coordinates of k are in the reciprocal axes of the conventional cell.", "The remaining notes are on the crystal's structure and ground state.", "In a wide-gap oxide of Ti, V, Nb, Ta, Mo or W, the gap in r²SCAN is typically 0 to 15% below the measured edge of absorption, by our tests.", "With spin–orbit coupling a gap in r²SCAN is usually too narrow, so it needn't be nearer the real one than the gap without."], "caution": "Some of these results are doubtful; see the notes after them.", "values": {"refractive_index_at_long_wavelengths": 2.16, "electronic_permittivity": 4.65, "refractive_index_at_589_nm": 2.25, "refractive_index_at_589_nm_by_polarisation": {"along a": 2.22, "along b": 2.28, "along c": 2.25}, "birefringence_at_long_wavelengths": 0.049, "birefringence_at_589_nm": 0.054, "abbe_number": 17, "onset_of_direct_absorption_at_1_per_μm_eV": 4.4, "onset_above_band_gap_eV": 0.31, "onset_of_direct_absorption_at_10_per_μm_eV": 4.65, "direct_absorption_at_589_nm_per_μm": 0, "efficiency_of_an_ideal_solar_cell_0.5_μm_thick_by_direct_absorption_percent": 0.0}, "structure": {"cell": {"a": 7.293, "b": 7.354, "c": 10.388}, "sites": [["Rb", "4e", 0, 0.25, 0.6334], ["Nb", "4a", 0, 0, 0], ["W", "4c", 0.25, 0.25, 0.25], ["O", "4e", 0, 0.25, 0.3079], ["O", "4e", 0, 0.25, 0.9356], ["O", "16j", 0.1905, 0.0676, 0.1276]], "relaxed_in": "r²SCAN", "starting_structure": "a calculated one from the Materials Project"}, "ground_state": {"method": "r²SCAN", "program": "dft", "energy_above_hull_meV_per_atom": 13, "magnetic_order": "none"}, "notes_on_the_results": {"notes": ["Every transition is moved up by 0.96 eV, which makes the least direct gap 4.35 eV, as in HSE06. The band gap in HSE06 is 4.09 eV, and without phonons nothing is absorbed between the two.", "The transition across r²SCAN's least direct gap, at a point near k = (0.25, 0, 1), is forbidden or nearly so: its Kane energy 2|p|²/m is under 0.01 eV. The first transition at that point whose mean Kane energy is 1 eV or more lies 0.54 eV higher.", "Some polarisation reaches 1 per μm at 4.36 eV, and at 4.46 eV all of them do, a spread of 0.10 eV. By axis, it is first reached at 4.46 eV along a, 4.36 eV along b and 4.39 eV along c. In between, the strongest absorption falls back to 1.6 per μm, at 4.41 eV.", "Up to 11 eV, the mean ε₂, smoothed by 0.1 eV, has peaks of 14 at 5.1 eV and 2.8 at 9.9 eV.", "Spin–orbit coupling, which is left out, narrows the least direct gap by 0.09 eV, and may move the onsets by as much.", "The remaining notes are on the crystal's structure and ground state.", "The crystal lies 13 meV per atom above another structure of this formula, one from our own calculations in space group Cc."]}, "run_times": {"this_property": ["HSE06 single point with band energies, 2 runs (18 atoms, 3×3×3 k-mesh): 9 s (bands at 1 k-point) and 20 s (bands at 8 k-points) on 16 vCPUs (AMD EPYC).", "r²SCAN single point with independent-particle optics (18 atoms, 72 k-points, 36-point k-mesh for the optics, 150 bands, k·p interpolation between the k-points): 85 s on 4 vCPUs (Intel Xeon).", "r²SCAN single point with independent-particle optics (18 atoms, 72 k-points, 1 k-point for the optics, 50 empty bands): 25 s on 4 vCPUs (Intel Xeon).", "Together these used 15 vCPU-minutes."]}}